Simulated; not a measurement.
{"formula": "BaAgIn2Sn", "space_group": "Imm2", "property": "orbital make-up of the electronic states", "method": {"name": "r²SCAN, with Löwdin's projections of the states", "program": "our DFT code", "known_error": "In our tests on 61 crystals, our DFT code and VASP agreed within 0.05 eV on a centre and 1 point on a share nine times in ten, but another choice of orbitals often changes a share by 10 to 60% of itself, and typically moves a centre by 0.1 eV, or by 0.3 for an early metal's d and 0.7 for a metal's p."}, "notes": ["Our DFT code projects the states on free atoms' orbitals, made orthogonal by Löwdin's method, and our own script averages over energy, so counts and shares are approximate.", "A shell's centre is the mean energy of the middle 80% of its filled states, over all its element's atoms, and its marks are the means around their 10% and 90% points. Its count includes its share of the bonds, so a formally empty shell has one too.", "Energies are from the Fermi level, and states are counted down to −12 eV, or −17 for Ba 5p, In 5s, In 5p, Sn 5s and Sn 5p. A shell may have gaps between its marks, so its centre is a mean and needn't be a level. Weight in a distant band can pull a mark far out, and the centre too.", "Densities of states are of both spins, and are converged to about 5%, except beside narrow peaks and in dips. Those at the Fermi level are averaged over about 0.1 eV, so beside a steep edge they take in its tail.", "The rest of the states lies in shells that aren't named, such as most elements' outer s, or in no orbital, as between the atoms. Most metals' empty p shells aren't projected on, so their neighbours' counts and shares take in part of that weight.", "The empty d shell of Ba is projected on for the shares, and not for the counts.", "The d shell of Ba is wide enough to take in part of the neighbours' states, so its weight at the Fermi level can be too high.", "These states are calculated without spin–orbit coupling, which would split Ba 5p, In 5p and Sn 5p."], "values": {"filled_shells": {"Ba 5p": {"electrons_per_atom": 6.0, "centre_eV": -14.03, "lower_mark_eV": -14.1, "upper_mark_eV": -13.7}, "Ag 4d": {"electrons_per_atom": 9.8, "centre_eV": -4.84, "lower_mark_eV": -5.4, "upper_mark_eV": -4.1}, "In 5s": {"electrons_per_atom": 1.2, "centre_eV": -5.91, "lower_mark_eV": -8.7, "upper_mark_eV": -2.2}, "In 5p": {"electrons_per_atom": 2.4, "centre_eV": -2.89, "lower_mark_eV": -7.6, "upper_mark_eV": -0.6}, "Sn 5s": {"electrons_per_atom": 1.4, "centre_eV": -7.56, "lower_mark_eV": -9.0, "upper_mark_eV": -3.1}, "Sn 5p": {"electrons_per_atom": 3.2, "centre_eV": -2.49, "lower_mark_eV": -6.0, "upper_mark_eV": -0.7}}, "states_at_the_fermi_level_per_eV_per_atom": 0.28, "mean_states_per_eV_per_atom_in_ranges_from_the_fermi_level": {"−1.5 to 0 eV": 0.44, "−0.3 to 0 eV": 0.34, "0 to 0.3 eV": 0.23, "0 to 1.5 eV": 0.37}, "shares_at_the_fermi_level_percent": {"In 5p": 36, "Ba 5d": 23, "Sn 5p": 21, "In 5s": 7, "Ag 4d": 3, "Sn 5s": 2, "the rest": 8}, "states_at_the_fermi_level_per_eV_per_atom_of_its_element": {"Ba 5d": 0.33, "Ag 4d": 0.046, "In 5s": 0.048, "In 5p": 0.25, "Sn 5s": 0.026, "Sn 5p": 0.29}}, "structure": {"cell": {"a": 4.766, "b": 4.911, "c": 12.183}, "sites": [["Ba", "2a", 0, 0, 0], ["Ag", "2b", 0, 0.5, 0.2534], ["In", "2a", 0, 0, 0.6216], ["In", "2b", 0, 0.5, 0.7467], ["Sn", "2a", 0, 0, 0.3849]], "relaxed_in": "r²SCAN", "starting_structure": "a calculated one from the Alexandria database"}, "ground_state": {"method": "r²SCAN", "program": "our DFT code", "energy_above_hull_meV_per_atom": 36, "magnetic_order": "none"}, "notes_on_the_results": {"notes": ["Within 1.5 eV of the Fermi level the density of states, per eV and atom and averaged over about 0.1 eV, is highest (0.67) at −1.05 eV. Within 1.5 eV of the Fermi level it is lowest (0.21) at +0.25 eV.", "The remaining notes are on the crystal's structure and ground state.", "The crystal lies 36 meV per atom above another structure of this formula, one from OQMD in space group I4mm."]}, "run_times": {"this_property": ["Our DFT code, r²SCAN single point with density of states, 2 runs (5 atoms, 8×8×8 k-mesh, 15×15×15 k-mesh for the density of states): 42 to 63 s each on 16 vCPUs (Intel Xeon).", "Of these, the runs added for the analysis of the shells (methods run: r²SCAN) used 11 vCPU-minutes.", "Of these, the runs added for the analysis of the Fermi level (methods run: r²SCAN) used 17 vCPU-minutes.", "A calculation may also rest on runs that weren't added for it."]}}